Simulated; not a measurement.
{"formula": "Sr2V2O7", "space_group": "C2/m", "property": "point defect", "of": {"defect": "O vacancy", "site": ["O", "2c", 0, 0, 0.5]}, "method": {"name": "DD-RSH-CAM supercell at one k-point, with the atoms held where r²SCAN left them after a search in PBEsol, and corrected for its size", "program": "Our DFT code for the hybrid's energies, with VASP 6.6.1 for the search and the defect's orbitals, our DFT code for the band gap and the permittivities, and pydefect 0.10.1 for the correction", "known_error": "Seven anion vacancies' levels were 0.2 eV from measured ones on average. Those checks against measurement, and any on this hybrid's levels in the notes, took its energies from VASP, and weren't repeated with our DFT code's, which are used here."}, "notes": ["Only the nearest neighbours are listed, so longer bonds may be left out.", "The remaining notes are on the crystal's structure and ground state.", "In our tests on thirteen oxides of pentavalent V, the gap in r²SCAN was from 13% narrower than the measured one to 30% wider, and more often wider."], "caution": "Some of these results are doubtful; see the notes after them.", "values": {"host_band_gap_eV": 7.05, "stable_charges": [2, 1, 0], "further_charges_may_be_stable": true, "transition_levels": [{"charges": "+2/+1", "above_valence_band_eV": 4.25, "below_conduction_band_eV": 2.81}, {"charges": "+1/0", "above_valence_band_eV": 6.21, "below_conduction_band_eV": 0.84}]}, "structure": {"cell": {"a": 7.604, "b": 9.711, "c": 4.994, "beta": 101.29}, "sites": [["Sr", "4g", 0, 0.3012, 0], ["V", "4i", 0.2186, 0, 0.4168], ["O", "2c", 0, 0, 0.5], ["O", "4i", 0.3717, 0, 0.7096], ["O", "8j", 0.2408, 0.143, 0.2331]], "relaxed_in": "r²SCAN", "starting_structure": "a calculated one from the Alexandria database"}, "ground_state": {"method": "r²SCAN", "program": "our DFT code", "energy_above_hull_meV_per_atom": 26, "magnetic_order": "none"}, "notes_on_the_results": {"notes": ["Charges from +2 to 0 were calculated, in a supercell of 55 atoms whose images lie 9.7 Å apart. There, at one mean-value k-point, away from Γ, VASP relaxed ten defect structures with PBEsol, and then, with r²SCAN, the best at each charge that the defect held. A relaxation stops, often at its first step in the second functional, once it is predicted to gain under 4 meV more in the first or 8 meV in the second, and that gain is counted. One that runs out of steps may have up to 50 meV left. The size correction (after Kumagai and Oba) uses a static permittivity of 7.9 to 9.2 by axis. Of the two sites on which it settled, it is on the one that is lowest at a charge of +2, by 1.34 eV in PBEsol. Its other charges were started only there, and on another site its levels may differ.", "VASP then ran DD-RSH-CAM on four of the defect's structures and on the perfect cell, with the atoms held. Those are the states that were stable in r²SCAN or might become so, and the hybrid hasn't tested any other charge. The valence-band top is the perfect cell's highest level, moved by r²SCAN's step from its k-point to the true top, and the gap of 7.1 eV is DD-RSH-CAM's by our DFT code. DD-RSH-CAM's share of exact exchange falls from 100% at short range to 30% at long range, which is the inverse of the crystal's electronic permittivity, and is half way between at 0.4 Å. Where a band edge is made of d levels whose shell isn't full, DD-RSH-CAM's gap can be far too wide: by 1 to 3 eV in the monoxides from MnO to NiO (Liu et al., 2020, J. Phys.: Condens. Matter 32, 015502). In our tests it is 0.7 eV too wide in TiO₂, whose shell is empty, and in LiCoO₂, whose cobalt has no moment, it is 6.5 eV where HSE06 gives 4.2. Our DFT code then ran each of VASP's DD-RSH-CAM supercells again, with its own PAW files, starting from VASP's spins, and sought no other spin. The hybrid's energies and forces, the potentials for its size corrections and the perfect cell's levels are all our DFT code's. VASP's runs give only the shapes and heights of the defect's orbitals, which decide whether a state counts, and the atoms' shares of the spin.", "As the Fermi level rises through the gap, the defect's charge goes from +2 to +1, then 0. (+2/+1) lies 4.25 eV above the valence-band top and 2.81 eV below the conduction-band bottom. (+1/0) lies 6.21 eV above the valence-band top and 0.84 eV below the conduction-band bottom. No negative state was found to be stable in the gap.", "At a charge of +2, one V atom nearby moves 1.0 Å away from the site, and then has 4 O at 1.68 to 1.86 Å, while one other V atom moves 1.0 Å away from the site. At a charge of +1, with one unpaired electron and 96% of the atoms' spin on one V, one V atom nearby moves 1.0 Å away from the site, and then has 4 O at 1.69 to 1.84 Å, while one other V atom moves 1.0 Å away from the site. At a charge of 0, its 2 nearest V (at first 1.79 Å away) move about 0.2 Å inwards.", "At a charge of +1, DD-RSH-CAM leaves a force of 4.0 eV/Å, net of any in the perfect cell, on an atom, so that state might gain up to some tenths of an eV by relaxing.", "Where this defect's charge is +2 or +1, an atom has left its site, or a carrier lies some way off, so the defect has no clear centre. The size correction's point charge is then put at whichever of several places, among the defect's parts, makes the correction largest. One point charge describes so extended a defect only roughly, so those energies and their levels are less sure.", "It didn't settle on every site, so a lower one may have been missed. No run was made at a negative charge, since the search stops where PBEsol shows no level of the defect's own for more electrons, so such a state isn't ruled out.", "The remaining notes are on the crystal's structure and ground state.", "The crystal lies 26 meV per atom above another structure of this formula, in space group P4_1."]}, "run_times": {"this_property": ["Our DFT code, r²SCAN DFPT permittivity and Born charges with their ground state (11 atoms, 48 k-points, further k-points of its own for the field's response): 10 s on 16 vCPUs (AMD EPYC).", "Our DFT code, RPA@r²SCAN dielectric matrix at one q-point with its ground state (11 atoms, 3 k-points, 754 empty bands, 150 eV screening cutoff): 10 s on 16 vCPUs (AMD EPYC).", "Our DFT code, DD-RSH-CAM single point (11 atoms, 36 k-points): 31 s on 16 vCPUs (AMD EPYC).", "Our DFT code, DD-RSH-CAM's screened stand-in single point with band energies (11 atoms, 36 k-points, bands at 4 k-points): 42 s on 16 vCPUs (AMD EPYC).", "Our DFT code, r²SCAN single point (11 atoms, 48 k-points): 9 s on 4 vCPUs (AMD EPYC).", "Our DFT code, HSE06 single point with band energies (11 atoms, 36 k-points, bands at 4 k-points): 41 s on 16 vCPUs (AMD EPYC).", "Our DFT code, r²SCAN single point with band energies (11 atoms, 135 k-points, bands at 4 k-points): 10 s on 4 vCPUs (AMD EPYC).", "Our DFT code, r²SCAN DFPT Γ-point phonons, permittivity and Born charges with their ground state (11 atoms, 48 k-points, further k-points of its own for the field's response): 23 s on 16 vCPUs (AMD EPYC).", "pydefect, finite-size charge corrections, 17 runs: 2 to 4 s each on 4 vCPUs, summing to 39 s.", "Our DFT code, DD-RSH-CAM single point of a supercell, 5 runs (1 k-point): from 2.2 min (54 atoms) to 6.7 min (54 atoms, spin-polarised) on 4 vCPUs (Intel Xeon), summing to 24 min.", "Its runs, timed or not, include those on the perfect crystal, and the semilocal search for the defect's structures."]}}